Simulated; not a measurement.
{"formula": "YScFe10", "space_group": "Pmmm", "property": "relaxed structure and formation energy", "method": {"name": "r²SCAN", "program": "dft", "known_error": "On magnetic metals in our tests, it missed measured formation enthalpies by 0.08 eV per atom and volumes by 2% on average. Its competing phases and elements may have used any of our builds. Put on one zero, their energies agreed within 0.13 meV per atom in nine of ten, but about one magnetic run in fifty ended in another state."}, "notes": ["A learned potential took the relaxation's first steps, and DFT finished it. No distortion of lower symmetry was looked for, except any that an order of spins or orbitals brings, so the crystal may be unstable against one.", "The hull is built from a list of measured and predicted phases of these elements, in the same method. Most of those were relaxed by a learned potential and then loosely by DFT, which in a few left the potential's cell as it was.", "In our tests the cohesive energies of 22 transition metals missed by 0.4 eV per atom on average, and a compound carries its elements' errors in proportion.", "The states at the Fermi level are averaged over about 0.1 eV.", "A label such as Fe1 counts that element's sites, in the structure's order.", "Our list of phases has no other structure of this formula, so none was compared.", "r²SCAN puts the magnetic metals Cr, Fe and Co too low in energy beside many of their compounds, so one that has been made can seem unstable, most of all where that element is among its competing phases. In our tests, the formation energies of CoSb, Co₂P, Zr₂Co, HfCo₂, FeGe, FeSi and Cr₃Si lay about 0.1 to 0.2 eV per atom above measured ones, but those of Pt's alloys with Cr or Fe (CrPt₃, FePt, FePt₃ and Fe₃Pt) lay about as far below.", "r²SCAN can give a metal moments that are too large, or that the real one lacks, and can choose the wrong order."], "structure": {"cell": {"a": 3.961, "b": 5.023, "c": 8.724}, "sites": [["Y", "1a", 0, 0, 0], ["Sc", "1g", 0, 0.5, 0.5], ["Fe", "1d", 0.5, 0, 0.5], ["Fe", "1f", 0.5, 0.5, 0], ["Fe", "2q", 0, 0, 0.3397], ["Fe", "2r", 0, 0.5, 0.1758], ["Fe", "4v", 0.5, 0.2516, 0.255]], "relaxed_in": "r²SCAN", "before_relaxation": {"source": "a calculated one from the Alexandria database", "space_group": "Pmmm", "cell": {"a": 3.951, "b": 4.924, "c": 8.505}, "sites": [["Y", "1a", 0, 0, 0], ["Sc", "1g", 0, 0.5, 0.5], ["Fe", "1d", 0.5, 0, 0.5], ["Fe", "1f", 0.5, 0.5, 0], ["Fe", "2q", 0, 0, 0.3392], ["Fe", "2r", 0, 0.5, 0.1732], ["Fe", "4v", 0.5, 0.252, 0.255]]}}, "values": {"formation_energy_eV_per_atom": 0.01, "energy_above_hull_meV_per_atom": 59, "cohesive_energy_eV_per_atom": 4.56, "band_gap_eV": 0.0, "states_at_fermi_level_per_eV_per_atom": 0.74, "unenhanced_sommerfeld_coefficient_mJ_per_K2_per_mol_of_atoms": 1.75, "density_g_per_cm3": 6.62, "volume_Å3_per_atom": 14.46, "magnetic_order": "ferrimagnetic", "kind_of_order_is_decided_in_this_method": true, "net_moment_μB_per_formula_unit": 23.92, "dimensions_of_bonding": 3, "is_polar": false, "nearest_neighbours_Å": {"Fe–Fe": 2.42, "Sc–Fe": 2.83, "Y–Fe": 2.94}, "neighbours": {"Y": "18 Fe at 2.94 to 3.24 Å", "Sc": "18 Fe at 2.83 to 3.20 Å", "Fe1": "8 Fe (4 at 2.42 and 4 at 2.48 Å) and 4 Sc at 3.20 Å [distorted icosahedron]", "Fe2": "8 Fe (4 at 2.50 and 4 at 2.55 Å) and 4 Y at 3.20 Å [icosahedron]", "Fe3": "9 Fe (6 at 2.42 to 2.46 and 3 at 2.80 to 2.89 Å), 2 Sc at 2.87 Å and 1 Y at 2.96 Å", "Fe4": "9 Fe (6 at 2.44 to 2.50 and 3 at 2.89 to 3.07 Å), 1 Sc at 2.83 Å and 2 Y at 2.94 Å", "Fe5": "8 Fe at 2.44 to 2.55 Å, 2 Sc at 3.17 Å and 2 Y at 3.24 Å [icosahedron]"}, "shortest_distances_of_other_pairs_Å": {"Y–Y": 3.96, "Sc–Sc": 3.96}, "lowest_mixture_of_other_formulas": [{"formula": "Sc6Fe23", "space_group": "Fm-3m", "share_of_atoms": 0.403, "formation_energy_eV_per_atom": -0.105, "structure_is_by_analogy": true}, {"formula": "Y6Fe23", "space_group": "Fm-3m", "share_of_atoms": 0.403, "formation_energy_eV_per_atom": -0.017, "structure_is_from": "the Materials Project"}, {"formula": "Fe", "share_of_atoms": 0.194}], "energy_above_that_mixture_meV_per_atom": 59}, "notes_on_the_results": {"notes": ["The formation energy is relative to hcp Y (ferromagnetic in r²SCAN, unlike the real metal; the moments lower that metal by about 40 meV per Y atom), hcp Sc (ferromagnetic in r²SCAN, unlike the real metal; the moments lower that metal by about 40 meV per Sc atom) and ferromagnetic bcc Fe."]}, "run_times": {"relaxation_and_ground_state": ["The learned potential PET-OMat, first guess at the structure, which DFT may not use (12 atoms): 8 s on 4 vCPUs (AMD EPYC).", "r²SCAN single point, 3 runs (12 atoms, spin-polarised): from 28 s (60 k-points) to 2.4 min (180 k-points, light settings) on 4 vCPUs (AMD EPYC), summing to 3.7 min.", "r²SCAN single point (24 atoms, 90 k-points, spin-polarised, light settings): 8.3 min on 16 vCPUs (AMD EPYC).", "r²SCAN relaxation, 5 runs (spin-polarised): from 20 s (12 atoms, 210 k-points, 5 steps) to 75 s (24 atoms, 120 k-points, 7 steps) on 16 vCPUs (AMD EPYC), summing to 2.9 min.", "r²SCAN single point, 19 runs (12 atoms, light settings): from 13 s (180 k-points) to 37 s (180 k-points, spin-polarised) on 4 vCPUs (AMD EPYC), summing to 9.2 min.", "r²SCAN single point, 20 runs (spin-polarised): from 17 s to 62 s (both of those: 24 atoms, 90 k-points, light settings) on 16 vCPUs (AMD EPYC), summing to 9.6 min.", "r²SCAN single point with band energies (12 atoms, 504 k-points, bands at 236 k-points, spin-polarised): 30 s on 16 vCPUs (AMD EPYC).", "Together these used 6.5 vCPU-hours."]}}